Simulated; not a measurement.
{"formula": "W2Rh5Pt", "space_group": "Amm2", "property": "Bader charges", "method": {"name": "r²SCAN, with Bader's analysis of the density", "program": "our DFT code", "known_error": "In our tests on over 100 crystals, our DFT code's and VASP's mean charges of an element differed by 0.01 e in the median, and by about 0.3 e at most, in perchlorates, where our DFT code's match a calculation with all the electrons."}, "notes": ["Sites are numbered by element in the order of the structure's list, and are given only where an element's atoms differ by 0.05 e or more.", "A Bader charge is not an oxidation state: in a salt it's usually smaller, and in an alloy it also counts how the atoms share the space.", "Our own script averages the atoms' charges, and gives any maximum of the density on a bond between two like atoms of a non-metal or metalloid to those atoms.", "Electrons between the atoms, as in an electride, count as an atom's unless the density has a maximum there.", "The values leave out spin–orbit coupling."], "values": {"mean_charges_e": {"W": 1.17, "Rh": -0.33, "Pt": -0.72}, "charges_of_unlike_sites_e": {"Rh1": -0.36, "Rh2": -0.32, "Rh3": -0.31}, "mean_basin_volumes_Å3": {"W": 13.0, "Rh": 14.3, "Pt": 16.4}}, "structure": {"cell": {"a": 4.365, "b": 5.506, "c": 9.479}, "sites": [["W", "2a", 0, 0, 0], ["W", "2b", 0.5, 0, 0.3277], ["Rh", "2a", 0, 0, 0.4955], ["Rh", "4d", 0, 0.246, 0.2454], ["Rh", "4e", 0.5, 0.2494, 0.5779], ["Pt", "2b", 0.5, 0, 0.83]], "relaxed_in": "r²SCAN", "starting_structure": "a calculated one from the Open Quantum Materials Database"}, "ground_state": {"method": "r²SCAN", "program": "our DFT code", "energy_above_hull_meV_per_atom": 6, "magnetic_order": "none"}, "run_times": {"this_property": ["Our DFT code, r²SCAN single point with Bader charges (8 atoms, 768 k-points): 57 s on 4 vCPUs (AMD EPYC)."]}}